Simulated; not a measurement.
{"formula": "V2MnPd9", "space_group": "P4/mmm", "property": "Bader charges", "method": {"name": "r²SCAN, with Bader's analysis of the density", "program": "our DFT code", "known_error": "In our tests on over 100 crystals, our DFT code's and VASP's mean charges of an element differed by 0.01 e in the median, and by about 0.3 e at most, in perchlorates, where our DFT code's match a calculation with all the electrons."}, "notes": ["A Bader charge is not an oxidation state: in a salt it's usually smaller, and in an alloy it also counts how the atoms share the space.", "Our own script averages the atoms' charges, and gives any maximum of the density on a bond between two like atoms of a non-metal or metalloid to those atoms.", "Electrons between the atoms, as in an electride, count as an atom's unless the density has a maximum there.", "The remaining notes are on the crystal's structure and ground state.", "r²SCAN can give a metal moments that are too large, or that the real one lacks, and can choose the wrong order."], "structure": {"cell": {"a": 3.867, "c": 11.78}, "sites": [["V", "2g", 0, 0, 0.3295], ["Mn", "1a", 0, 0, 0], ["Pd", "1c", 0.5, 0.5, 0], ["Pd", "2e", 0, 0.5, 0.5], ["Pd", "2h", 0.5, 0.5, 0.3358], ["Pd", "4i", 0, 0.5, 0.1718]], "relaxed_in": "r²SCAN", "starting_structure": "a calculated one from the Alexandria database"}, "values": {"mean_charges_e": {"V": 1.29, "Mn": 0.95, "Pd": -0.39}, "mean_basin_volumes_Å3": {"V": 10.1, "Mn": 11.1, "Pd": 16.1}}, "ground_state": {"method": "r²SCAN", "program": "our DFT code", "energy_above_hull_meV_per_atom": 6, "magnetic_order": "antiferromagnetic"}, "run_times": {"this_property": ["Our DFT code, r²SCAN single point with Bader charges (24 atoms, 243 k-points, spin-polarised): 61 s on 16 vCPUs (AMD EPYC)."]}}